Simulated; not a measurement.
{"formula": "YMnCl6", "space_group": "C2", "property": "refractive index and optical absorption", "method": {"name": "r²SCAN+U+rVV10 by independent particles, moved to HSE06's gap, without excitons, local fields, phonons or spin–orbit coupling", "program": "dft", "known_error": "We have no test on magnets, and in our tests on 54 other crystals with direct gaps over 1.2 eV, it missed the refractive index measured below the gap by 3% on average."}, "notes": ["HSE06 can hold up moments and open a false gap in a compound that is really a metal, as many with one d electron or a mixed valence are.", "The onsets share the error of HSE06's gap. In our tests on 44 magnetic insulators of 3d metals, HSE06 missed the measured gap, mostly an edge of absorption, by 0.7 eV on average, and was usually too wide.", "Coordinates of k are in the reciprocal axes of the conventional cell.", "The remaining notes are on the crystal's structure and ground state.", "In our tests on five chlorides and bromides, the gap in r²SCAN with a U was up to 1.5 eV too narrow.", "r²SCAN+U+rVV10 can choose the wrong magnetic order, or give one to a crystal that really has none."], "caution": "Some of these results are doubtful; see the notes after them.", "values": {"refractive_index_at_long_wavelengths": 1.94, "electronic_permittivity": 3.74, "refractive_index_at_589_nm": 1.99, "refractive_index_at_589_nm_by_polarisation": {"at 45° from c": 1.87, "along b": 1.91, "at 27° from a": 2.18}, "birefringence_at_long_wavelengths": 0.125, "birefringence_at_589_nm": 0.311, "abbe_number": null, "onset_of_direct_absorption_at_1_per_μm_eV": 1.61, "onset_above_band_gap_eV": 0.18, "onset_of_direct_absorption_at_10_per_μm_eV": 2.59, "direct_absorption_at_589_nm_per_μm": 0, "efficiency_of_an_ideal_solar_cell_0.5_μm_thick_by_direct_absorption_percent": 18.3}, "structure": {"cell": {"a": 6.322, "b": 11.404, "c": 6.097, "beta": 108.21}, "sites": [["Y", "2a", 0, 0, 0], ["Mn", "2a", 0, 0.3239, 0], ["Cl", "4c", 0.2275, 0.326, 0.7728], ["Cl", "4c", 0.2283, 0.169, 0.2505], ["Cl", "4c", 0.2362, 0.4729, 0.2521]], "relaxed_in": "r²SCAN+U+rVV10 (U = 1.7 eV on Mn)", "starting_structure": "a calculated one from the Open Quantum Materials Database"}, "ground_state": {"method": "r²SCAN+U+rVV10", "program": "dft", "energy_above_hull_meV_per_atom": 41, "magnetic_order": "ferromagnetic", "kind_of_order_is_decided_in_this_method": false}, "notes_on_the_results": {"notes": ["Every transition is moved up by 1.05 eV, which makes the least direct gap 1.60 eV, as in HSE06. The band gap in HSE06 is 1.43 eV, and without phonons nothing is absorbed between the two.", "The transition across r²SCAN+U+rVV10's least direct gap, at a point near k = (0.34, 0, −0.39), is weak: its Kane energy 2|p|²/m is 0.02 eV, as a mean over polarisations. The first transition at that point whose mean Kane energy is 1 eV or more lies 3.03 eV higher.", "Some polarisation reaches 1 per μm at 1.60 eV, but from 2.02 to 2.37 eV none does, and only at 2.48 eV do they all. The first polarisation lies along b and the last along b, 0° apart. In between, the strongest absorption falls back to 0.00 per μm, at 2.19 eV.", "Up to 9 eV, the mean ε₂, smoothed by 0.1 eV, has 5 peaks, of which the lowest in energy and the most prominent are 0.69 at 1.8 eV, 1.8 at 2.7 eV, 1.9 at 4.9 eV and 3.2 at 7.2 eV.", "The mean index rises by 0.4566 from 656 to 486 nm, for an Abbe number of 2.2, which doesn't count, since the crystal absorbs at or near those wavelengths.", "Sunlight (AM1.5G) offers 31.8 mA/cm² above the band gap of 1.43 eV, of which a film 500 nm thick on a mirror, with no reflection at its front, absorbs 17.8 by direct transitions. With only the radiative loss of a perfect absorber with that gap, a film's efficiency would be 18.3%. That is as uncertain as the absorption near the edge.", "The shift exceeds the gap that it corrects, so the strength of the absorption near the edge is uncertain. Where that absorption is strong, the index is uncertain too, even at long wavelengths. In a magnet one shift for all transitions is crude, and those within an ion's own shell, which colour many such crystals, are missing. Local fields would lower the index and the absorption most for light polarised perpendicular to its layers. In our tests on four layered semiconductors, that index less the one within the layers was 0.2 to 0.6 too high, so a large birefringence may be half the real one, and a small one many times too small or of the wrong sign.", "A weaker band lies below the main absorption, and the onset at 1 per μm may be either's.", "The remaining notes are on the crystal's structure and ground state.", "The magnetic order is undecided, since the lowest states are too close to rank with confidence.", "The gap depends on the order: in r²SCAN+U+rVV10 and on the same k-points, another state, with opposed spins and no net moment, has a gap that is 0.13 eV wider."]}, "run_times": {"this_property": ["HSE06 single point with band energies (8 atoms, 36 k-points, bands at 9 k-points, spin-polarised): 35 s on 16 vCPUs (Intel Xeon).", "r²SCAN+U+rVV10 single point with independent-particle optics (8 atoms, 192 k-points, 85 bands, k·p interpolation between the k-points, spin-polarised): 70 s on 16 vCPUs (Intel Xeon).", "r²SCAN+U+rVV10 single point with independent-particle optics (8 atoms, 192 k-points, 1 k-point for the optics, 23 empty bands, spin-polarised): 22 s on 16 vCPUs (AMD EPYC).", "Together these used 34 vCPU-minutes."]}}